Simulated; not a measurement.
{"formula": "YSbSe3", "space_group": "P2_1/m", "property": "point defect", "of": {"defect": "Mg on Y's site"}, "method": {"name": "r²SCAN+rVV10 supercell at one k-point, searched from several starting structures in PBEsol, corrected for its size, and set against HSE06's band edges", "program": "VASP 6.6.1, with our DFT code for the band edges and the permittivity, and pydefect 0.10.1 for the correction", "known_error": "Twenty-four acceptors' levels were 0.26 eV from measured ones on average, and mostly too deep; formation energies were 0.5 eV off for Schottky and Frenkel pairs, nearly all in halides, and a like calculation of neutral oxygen vacancies was 0.8 eV off."}, "notes": ["Charges from +1 to −1 were calculated, in a supercell of 50 atoms whose images lie 10.9 Å apart. There, at one mean-value k-point, away from Γ, VASP relaxed nine defect structures with PBEsol, and then, with r²SCAN+rVV10, the best at each charge that the defect held. A relaxation stops, often at its first step in the second functional, once it is predicted to gain under 4 meV more in the first or 8 meV in the second, and that gain is counted. One that runs out of steps may have up to 50 meV left. The size correction (after Kumagai and Oba) uses a static permittivity of 8 to 28 by axis.", "Only the nearest neighbours are listed, so longer bonds may be left out.", "The remaining notes are on the crystal's structure and ground state.", "Without spin–orbit coupling, a narrow gap in r²SCAN+rVV10 of a compound of Sb, Te, Hg or Tl can be too wide as well as too narrow."], "caution": "Some of these results are doubtful; see the notes after them.", "values": {"host_band_gap_eV": 1.33, "stable_charges": [0, -1], "transition_levels": [{"charges": "0/-1", "above_valence_band_eV": 0.04, "below_conduction_band_eV": 1.3, "kind": "shallow acceptor"}], "formation_energy_with_fermi_level_at_valence_band_top_eV": {"0": 0.63, "-1": 0.67}, "formation_energy_with_fermi_level_in_mid_gap_eV": 0.0, "growth_for_these_energies": {"favours_the_defect": "most", "chemical_potentials_from_elements_at_0_K_eV": {"Mg": -2.71, "Y": -5.13}, "in_equilibrium_with": ["the phases into which the crystal would decompose, in its place", "solid Y₂Se₃ from the Materials Project", "solid MgSe from the Materials Project", "solid Y₈Se₁₅ (structure by analogy)"]}}, "structure": {"cell": {"a": 7.237, "b": 4.044, "c": 9.69, "beta": 90.37}, "sites": [["Y", "2e", 0.0745, 0.25, 0.1839], ["Sb", "2e", 0.4128, 0.25, 0.7979], ["Se", "2e", 0.1, 0.25, 0.6569], ["Se", "2e", 0.4211, 0.25, 0.3424], ["Se", "2e", 0.7718, 0.25, 0.9921]], "relaxed_in": "r²SCAN+rVV10", "starting_structure": "a calculated one from the Alexandria database"}, "ground_state": {"method": "r²SCAN+rVV10", "program": "our DFT code", "energy_above_hull_meV_per_atom": 30, "magnetic_order": "none"}, "notes_on_the_results": {"notes": ["Aligned by the mean electrostatic potential, HSE06's valence-band top lies 0.14 eV below r²SCAN+rVV10's, and its conduction-band bottom 0.16 eV above r²SCAN+rVV10's, whose gap is 1.03 eV with the supercell's settings. These values leave out spin–orbit coupling, which narrows the ground state's gap by 0.05 eV. Unless it is said below, a deep level stays put while those edges move, so its depth changes by that edge's shift.", "The level (0/−1) is shallow: no deeper state of its hole was found by a search that began in PBEsol, and a hydrogen-like model with a calculated band mass of 0.69 free-electron masses binds it by roughly 0.035 eV.", "At a charge of −1, it has 6 Se at 2.72 to 2.88 Å, where Y had 6 Se at 2.84 to 2.93 Å.", "These energies put the crystal 30 meV per atom above its competing phases of other formulas, so it is taken as level with them, which narrows the chemical potentials' range or fixes them.", "With the Fermi level at the valence-band top, the formation energy is 1.84 eV at a charge of +1. By these runs that charge is never stable, and in a larger cell the defect may not keep it.", "With the Fermi level less than 0.67 eV below the conduction-band bottom its energy is below zero, so it would form until it had pushed the Fermi level back."]}, "run_times": {"this_property": ["Our DFT code, r²SCAN single point, 2 runs (10 atoms): 13 s (36 k-points) and 20 s (140 k-points) on 4 vCPUs (AMD EPYC).", "Our DFT code, r²SCAN single point with band energies (10 atoms, 36 k-points, bands at 86 k-points): 12 s on 16 vCPUs (AMD EPYC).", "Our DFT code, r²SCAN single point with band energies, 2 runs (10 atoms, 36 k-points): 12 s (bands at 22 k-points) and 22 s (bands at 29 k-points) on 4 vCPUs (AMD EPYC).", "Our DFT code, HSE06 single point with band energies (10 atoms, 72 k-points, bands at 3 k-points): 4.0 min on 16 vCPUs (Intel Xeon).", "Our DFT code, r²SCAN single point with band energies (10 atoms, 72 k-points, bands at 4 k-points): 11 s on 4 vCPUs (Intel Xeon 6975P-C).", "Our DFT code, r²SCAN DFPT Γ-point phonons, permittivity and Born charges with their ground state (10 atoms, 96 k-points, further k-points of its own for the field's response): 68 s on 16 vCPUs (AMD EPYC).", "pydefect, finite-size charge corrections, 8 runs: 2 s each on 4 vCPUs (AMD EPYC), summing to 16 s.", "Its runs, timed or not, include those on the perfect crystal, and any on an element, but not those behind its hull of competing phases."]}}